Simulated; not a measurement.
{"material": "amorphous Sb₄₃Ge₂₄Se₂₆Te₇", "nominal_atomic_percent": {"Ge": 24.0, "Sb": 43.0, "Se": 26.0, "Te": 7.0}, "how_its_cells_were_made": "A learned potential (a NEP) cooled 6 melts of about 100 atoms (starting temperature 1200 K) at 0.7 K/ps, under 0.3 GPa, and another, PET-MAD, annealed them. VASP, in r²SCAN+rVV10 without spin, then relaxed each glass's atoms and volume at 0 K. The melts were cooled under a load, which was chosen to bring six trial glasses near their measured densities. So fast a quench leaves more disorder than a real glass has, and the composition may really crystallise or unmix.", "cell": "Number 2 of 6. One cell's values scatter about the glass's.", "atoms_in_the_cell": {"Ge": 24, "Sb": 44, "Se": 26, "Te": 7}, "structure": {"method": "A learned potential's quench, last relaxed in r²SCAN+rVV10 by our DFT code.", "cubic_cell_side_angstrom": 14.396, "positions_angstrom": {"Ge": [[2.35, 0.28, 10.78], [10.29, 11.03, 2.13], [11.67, 6.06, 0.31], [1.04, 7.05, 10.86], [11.25, 12.8, 7.66], [3.84, 6.02, 7.67], [2.38, 9.17, 13.43], [10.83, 0.05, 11.35], [8.03, 7.98, 7.61], [7.5, 6.6, 1.6], [11.82, 12.56, 0.89], [8.28, 12.37, 13.53], [1.4, 14.25, 3.1], [13.32, 7.96, 0.51], [8.77, 1.65, 7.98], [0.36, 5.6, 14.09], [10.67, 12.69, 13.08], [11.46, 8.83, 1.99], [11.82, 5.6, 7.42], [9.19, 3.71, 9.3], [14.37, 9.61, 13.41], [9.91, 8.32, 5.79], [0.22, 8.18, 2.62], [9.24, 10.32, 10.24]], "Sb": [[0.11, 1.06, 7.65], [1.59, 3.19, 13.48], [3.39, 0.17, 5.13], [11.87, 0.64, 2.09], [6.08, 9.9, 7.82], [3.25, 6.04, 1.73], [6.18, 0.68, 4.16], [0.35, 9.69, 10.65], [7.33, 5.29, 8.15], [5.89, 12.71, 2.3], [8.42, 14.26, 10.01], [2.16, 2.94, 10.69], [12.01, 2.27, 12.47], [10.93, 1.29, 6.31], [11.21, 3.74, 4.57], [6.65, 2.75, 6.65], [9.66, 0.14, 3.99], [7.8, 10.77, 1.25], [4.21, 13.36, 7.6], [2.39, 2.51, 6.53], [7.09, 0.31, 14.08], [13.29, 11.73, 4.64], [11.48, 10.58, 11.64], [7.01, 11.23, 11.44], [4.01, 8.45, 6.45], [6.55, 1.56, 11.48], [0.05, 11.85, 0.48], [7.16, 10.92, 5.26], [4.02, 3.38, 2.64], [1.44, 10.57, 2.73], [5.08, 5.07, 9.82], [10.51, 6.67, 12.37], [6.28, 6.44, 4.84], [7.64, 5.91, 12.17], [4.68, 8.22, 10.62], [4.25, 2.46, 14.29], [3.15, 6.7, 12.5], [14.2, 0.97, 13.93], [1.54, 13.23, 8.74], [4.55, 1.79, 8.41], [2.96, 10.64, 11.28], [4.78, 12.91, 13.85], [0.2, 7.61, 6.49], [10.37, 11.77, 4.66]], "Se": [[1.38, 6.28, 3.51], [4.62, 13.9, 11.21], [4.21, 4.8, 5.6], [12.78, 8.56, 4.16], [14.17, 2.5, 9.84], [0.68, 13.68, 12.17], [10.18, 9.02, 13.44], [10.36, 6.67, 2.21], [11.4, 4.57, 9.48], [9.31, 11.18, 8.03], [13.04, 4.2, 0.81], [12.26, 13.13, 9.87], [7.46, 4.72, 3.31], [13.73, 5.65, 11.81], [12.5, 7.79, 8.03], [13.81, 14.34, 4.65], [8.24, 8.49, 4.04], [5.07, 7.55, 2.81], [9.88, 5.58, 5.97], [6.7, 4.88, 14.34], [8.82, 3.45, 11.65], [3.16, 0.2, 0.59], [3.39, 9.88, 1.06], [13.33, 4.49, 5.94], [9.03, 7.95, 9.82], [13.2, 11.36, 7.18]], "Te": [[4.57, 11.09, 4.2], [10.11, 1.85, 0.17], [1.31, 2.61, 3.0], [1.74, 9.83, 7.39], [7.24, 13.69, 6.36], [1.3, 5.71, 8.46], [6.34, 8.83, 12.84]]}}, "density": {"method": "The volume that VASP's r²SCAN+rVV10 gave after the learned potential's quench.", "known_error": "It was about 4% under the measured density in 32 chalcogenide glasses and films.", "g_per_cm3": 5.59}, "thermal_conductivity": {"method": "Calculated by the harmonic theory of Allen and Feldman, in r²SCAN+rVV10 without spin, by our plane-wave PAW DFT code. That relaxed the cell's atoms again at its volume, to 0.003 eV/Å, and found its force constants by perturbation theory, at 300 eV and Γ. They were interpolated to 4×4×4 wavevectors. The long-ranged forces of the Born charges are left out in this cell, where the filled and empty levels at that k-point, which may be a defect's, lie within 0.5 eV, and the levels there are smeared by 0.05 eV. A mode's diffusivity sums its couplings to the others by the heat flux, and we gave that sum's delta function a Gaussian's standard deviation of 0.36 meV, which is four spacings of the lower half of the modes. The modes have Bose–Einstein statistics, and the structure is frozen at every temperature. Anharmonicity, the long free paths of sound waves, any electrons' heat and a film's interfaces are left out.", "known_error": "It usually reads low, and it failed its check on changes. For about 35 chalcogenide glasses and films at room temperature, it gave a median of about 0.75 of the measured value, and 0.6 to 1.15 for eight in ten. Most bulk selenides read about 0.7, as did Ge₂Sb₂Te₅, the best-measured film, while one laboratory's films and two Te-rich glasses mostly read high. It followed the changes among bulk Ge–Ga–Se glasses, but among like tellurides it did worse than assuming none. Other temperatures are unchecked, and many such glasses soften or crystallise below 600 K.", "at_300_k_w_per_m_k": 0.161, "along_x_y_and_z_at_300_k_w_per_m_k": [0.168, 0.144, 0.172], "by_temperature_w_per_m_k": {"100 K": 0.15, "150 K": 0.157, "200 K": 0.159, "250 K": 0.161, "300 K": 0.161, "400 K": 0.162, "500 K": 0.162, "600 K": 0.163}}, "run_times": ["r²SCAN+rVV10 relaxation, perturbation theory and Allen–Feldman sums in our DFT code (101 atoms): 1,015 s on 16 vCPUs (AMD EPYC)."]}